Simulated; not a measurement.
{"formula": "CsH3P2O7·H2O", "space_group": "P-1", "property": "band gap", "method": {"name": "HSE06, without phonons or spin–orbit coupling, but for the values that name the coupling", "program": "dft"}, "notes": ["Coordinates of k are in the reciprocal axes of the conventional cell."], "caution": "The crystal's structure or ground state is in some doubt; see the notes after the results.", "values": {"band_gap_eV": 7.63, "gap_type": "indirect, but nearly direct", "valence_top_at": "zone-boundary point k = (0.5, 0.5, 0.5)", "conduction_bottom_at": "Γ", "least_direct_gap_eV": 7.66, "least_direct_gap_at": "Γ", "band_gap_with_spin_orbit_eV": 7.63}, "structure": {"cell": {"a": 6.827, "b": 7.823, "c": 8.179, "alpha": 74.84, "beta": 69.09, "gamma": 88.64}, "sites": [["Cs", "2i", 0.1366, 0.3173, 0.1563], ["H", "2i", 0.1793, 0.7867, 0.1537], ["H", "2i", 0.2547, 0.0418, 0.5257], ["H", "2i", 0.2692, 0.5681, 0.4688], ["H", "2i", 0.3914, 0.7678, 0.8199], ["H", "2i", 0.4484, 0.6305, 0.7143], ["P", "2i", 0.2123, 0.2485, 0.6685], ["P", "2i", 0.3832, 0.8437, 0.2922], ["O", "2i", 0.024, 0.2974, 0.8067], ["O", "2i", 0.1657, 0.0627, 0.6469], ["O", "2i", 0.2404, 0.7002, 0.4613], ["O", "2i", 0.3086, 0.3813, 0.4857], ["O", "2i", 0.3274, 0.8459, 0.1247], ["O", "2i", 0.3531, 0.6464, 0.8294], ["O", "2i", 0.379, 0.0184, 0.3338], ["O", "2i", 0.3847, 0.2204, 0.7665]], "relaxed_in": "r²SCAN", "starting_structure": "a calculated one from the Materials Project"}, "ground_state": {"method": "r²SCAN", "program": "dft", "energy_above_hull_meV_per_atom": 20, "band_gap_eV": 6.39, "magnetic_order": "none"}, "notes_on_the_results": {"notes": ["Spin–orbit coupling doesn't change the gap in r²SCAN on this structure, and so is taken not to change HSE06's.", "The remaining notes are on the crystal's structure and ground state.", "The crystal lies 20 meV per atom above another structure of this formula, one from the Materials Project in space group P2_1/c."], "on_the_method": {"known_error": "In our tests on 19 crystals other than halides to which it gave over 6 eV, HSE06 missed the measured gap, mostly an edge of absorption, by 0.65 eV on average, and was usually too narrow."}}, "run_times": {"this_property": ["HSE06 single point with band energies (32 atoms, 18 k-points, bands at 7 k-points): 28 s on 16 vCPUs (AMD EPYC).", "r²SCAN+SOC single point with band energies (32 atoms, 36 k-points, with a search for the band edges over many further k-points): 26 s on 16 vCPUs (AMD EPYC).", "Together these used 14 vCPU-minutes.", "Of these, the runs added for a study of the band edges with spin–orbit coupling (methods run: r²SCAN+SOC) used 6.9 vCPU-minutes.", "A calculation may also rest on runs that weren't added for it."]}}